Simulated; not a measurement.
{"formula": "La2Ti2O5S2", "space_group": "I4/mmm", "property": "electronic permittivity and Born charges", "method": {"name": "HSE06 perturbation theory, with the ions held, on the structure from r²SCAN", "program": "dft", "known_error": "In our tests of HSE06 on 19 crystals without moments, the electronic permittivity was typically 2% from the measured one, and at worst 35% too low."}, "notes": ["The indices and the reflectance, at normal incidence, hold well below the gap and above the vibrations, and the polarisability is by Clausius and Mossotti's relation. A single permittivity is a mean over directions, and the single index and the reflectance follow from the mean electronic permittivity. The principal indices are listed lowest first, and the birefringence is their spread.", "Tensors have x along a and y in the plane of a and b, and a Born tensor is that of the atom at its site's listed position, with a row for each direction of the field. An element's sites are numbered in the structure's order.", "The remaining notes are on the crystal's structure and ground state.", "The gap in r²SCAN is typically 20 to 30% too narrow, by our tests."], "caution": "Some of these results are doubtful; see the notes after them.", "values": {"electronic_permittivity": 5.64, "refractive_index": 2.37, "principal_refractive_indices": [2.371, 2.375, 2.375], "birefringence": 0.005, "reflectance_below_the_gap": 0.166, "electronic_polarisability_Å3_per_formula_unit": 25.8, "electronic_permittivity_tensor": [[5.64, 0, 0], [0, 5.64, 0], [0, 0, 5.62]], "born_charges_e": [{"site": "La", "mean": 3.9, "tensor": [[4.15, 0, 0], [0, 4.15, 0], [0, 0, 3.42]]}, {"site": "Ti", "mean": 6.54, "tensor": [[6.2, 0, 0], [0, 6.2, 0], [0, 0, 7.21]]}, {"site": "O1", "mean": -3.38, "tensor": [[-0.85, 0, 0], [0, -0.85, 0], [0, 0, -8.45]]}, {"site": "O2", "mean": -3.12, "tensor": [[-2.05, 0, 0], [0, -5.26, 0], [0, 0, -2.04]]}, {"site": "S", "mean": -2.52, "tensor": [[-2.62, 0, 0], [0, -2.62, 0], [0, 0, -2.32]]}]}, "structure": {"cell": {"a": 3.895, "c": 23.469}, "sites": [["La", "4e", 0, 0, 0.3356], ["Ti", "4e", 0, 0, 0.0763], ["O", "2a", 0, 0, 0], ["O", "8g", 0, 0.5, 0.0942], ["S", "4e", 0, 0, 0.2019]], "relaxed_in": "r²SCAN", "starting_structure": "a calculated one from the Alexandria database"}, "ground_state": {"method": "r²SCAN", "program": "dft", "energy_above_hull_meV_per_atom": 6, "magnetic_order": "none"}, "notes_on_the_results": {"notes": ["Where the gap without exact exchange is narrow or closed, as it is here, HSE06's electronic permittivity can be far off.", "The structure's stability wasn't tested in HSE06. In r²SCAN a vibration at Γ is imaginary, at 91i cm⁻¹."]}, "run_times": {"this_property": ["HSE06 single point (11 atoms, 49 k-points): 12 s on 16 vCPUs (AMD EPYC).", "HSE06 DFPT permittivity and Born charges with their ground state (11 atoms, 49 k-points): 12 min on 16 vCPUs (AMD EPYC).", "Together these used 3.3 vCPU-hours."]}}